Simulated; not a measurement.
{"material": "amorphous Al₀.₉Ta₀.₁O₁.₆ on monolayer MoS₂", "family": "amorphous insulators on monolayer channels", "design": {"channel": "MoS2", "host": "Al", "guest": "Ta", "share": 0.1, "nitrogen": 0}, "what": "one periodic stack of amorphous Al₀.₉Ta₀.₁O₁.₆ and monolayer MoS₂, with two interfaces", "formula": "Al45Mo12Ta5H8O84S24", "method": "A stack is periodic, with one perfect trigonal prismatic sheet of 12 formula units between the two faces of a film of the insulator. The film was melted and quenched alone by the learned potential PET-MAD, with every mass set to 25 u, and four hydrogens on each face, which extra anions balance (two H₂O in an oxide). Restraints kept it within 21 Å, the anions apart, and each hydrogen on an anion near its face. That potential, with D3's dispersion, laid the sheet on the film and set the stack's height. Then r²SCAN+rVV10 relaxed its atoms for up to about eight steps at Γ, and r²SCAN at one other k-point lined up the sheet and the film's middle by the potentials at their atoms. The insulator's edges are medians over 6 cells of the glass alone, which PET-MAD quenched and r²SCAN relaxed. They are from PBE0 with 1/ε∞ of exact exchange, in one snapshot of PET-MAD's zero-point and 300 K vibrations. The sheet is cut from the 2H crystal, as r²SCAN+rVV10 relaxes that. Its edges are the free sheet's in HSE06, each moved as spin–orbit coupling moves r²SCAN's. The code is our DFT code, but for the crystal, the spin–orbit shifts and the glass's ε∞, which are VASP's.", "check_against_measurements": {"summary": "This method failed its check, against 20 barriers for holes by photoemission on MoS₂ and WS₂ of one or more layers. A change of insulator was 1.31 eV off (root mean square), where 0.5 was allowed and predicting no change gives 1.28. The values were 1.0 eV off, and the worst, one each of TiO₂ and ZnO, 2.5 eV. Three changes of channel on silica were 0.95 eV off, against 0.57. Six conduction edges by internal photoemission were from 0.4 eV too low to 1.4 eV too high. These figures are from before hydrogen was tethered to the anions in the melt. The channel's gap, which the barrier for electrons subtracts, is unchecked, as are the density, the permittivity and the bonds.", "properties": {}}, "caveats": ["The barriers rest on the dipoles of the film's faces, which the potential and the assumed amount of hydrogen set, and the standard errors leave that out. The potential feels no long-range field, and nothing keeps a film unpolarised. So a stack's barriers are for the film's middle, between faces whose own can differ by 2 eV. An insulator that is grown on a sheet may meet it quite differently, and its screening of the sheet's gap isn't included.", "A stack has a gap if r²SCAN gives it over 0.3 eV at its one k-point. The others are averaged in, and the mean is unsound if they are the majority.", "By our own rule, a cell is partly crystallised if its cations' strongest Bragg peak is over half a perfect crystal's. Glassy ones have 0.15 to 0.4 of it, and some lie between.", "The hybrid's gaps of these glasses can miss those of real films by about 2 eV either way. Silica's is 9.9 eV against a measured 8.9 (Afanas'ev and Stesmans, 2000).", "The quick quench leaves defects in some films, such as molecules of water, or silicon with under four anions."], "against_photoemission": "This very pair wasn't compared. In the check's Al₂O₃ on monolayer MoS₂, the insulator's conduction edge over the channel's valence edge is 0.31 eV above one group's measured value, and the barrier for holes is 0.61 eV below one group's measured value. In the check's Al₂O₃ on multilayer MoS₂, the barrier for holes is within 0.1 eV of the median of 2 series of measurements (whose values span 0.0 eV). This design may miss by another amount.", "this_stack": {"electron_barrier_ev": 0.914, "hole_barrier_ev": 4.149, "r2scan_gap_at_one_k_point_ev": 1.812}, "mean_of_all_stacks": {"electron_barrier_ev": 2.095, "hole_barrier_ev": 2.972, "percent_with_a_gap": 100.0}, "partly_crystallised": false, "strongest_bragg_peak_of_the_cations": 0.228, "closest_pair_across_without_hydrogen": {"atoms": "S–O", "angstrom": 2.96}, "hydrogens_on_no_anion": 0, "oxygens_with_two_or_more_hydrogens": 0, "quench_ps": 14.7, "structure_from_learned_potential": {"lattice_angstrom": [[11.0, 0.0, 0.0], [-5.5, 9.526, 0.0], [0.0, 0.0, 25.593]], "sites_fractional": [["Mo", 0.1574, 0.6572, 0.0614], ["S", 0.8247, 0.3246, 0.0006], ["S", 0.8241, 0.3255, 0.1213], ["Mo", 0.3242, 0.9913, 0.062], ["S", 0.9903, 0.6586, 0.0009], ["S", 0.9904, 0.6578, 0.122], ["Mo", 0.1578, 0.1578, 0.0625], ["S", 0.8236, 0.8247, 0.001], ["S", 0.8233, 0.8237, 0.1227], ["Mo", 0.324, 0.4911, 0.0617], ["S", 0.9908, 0.1582, 0.002], ["S", 0.9901, 0.1581, 0.1229], ["Mo", 0.4903, 0.8231, 0.0614], ["S", 0.1578, 0.4902, 0.001], ["S", 0.1578, 0.492, 0.1227], ["Mo", 0.4902, 0.3246, 0.0615], ["S", 0.1575, 0.9915, 0.0014], ["S", 0.1571, 0.9901, 0.1228], ["Mo", 0.6561, 0.6572, 0.0616], ["S", 0.3232, 0.324, 0.0013], ["S", 0.325, 0.3255, 0.1227], ["Mo", 0.8231, 0.9902, 0.062], ["S", 0.4898, 0.6571, 0.0007], ["S", 0.4898, 0.6576, 0.1224], ["Mo", 0.657, 0.1572, 0.0613], ["S", 0.3246, 0.8251, 0.0011], ["S", 0.3238, 0.8237, 0.1222], ["Mo", 0.8234, 0.4913, 0.0611], ["S", 0.4903, 0.1579, 0.0009], ["S", 0.4914, 0.1591, 0.1223], ["Mo", 0.9903, 0.8246, 0.0617], ["S", 0.6561, 0.4909, 0.0006], ["S", 0.6567, 0.4908, 0.1221], ["Mo", 0.9915, 0.3254, 0.0618], ["S", 0.6575, 0.9902, 0.0009], ["S", 0.6556, 0.9898, 0.1221], ["O", 0.2037, 0.5821, 0.7995], ["O", 0.8904, 0.5268, 0.3299], ["Al", 0.874, 0.2662, 0.4881], ["Al", 0.5128, 0.7993, 0.703], ["O", 0.3496, 0.0725, 0.6573], ["O", 0.1853, 0.3896, 0.715], ["O", 0.3551, 0.0701, 0.4238], ["O", 0.1564, 0.9068, 0.7173], ["O", 0.4717, 0.5762, 0.8345], ["Al", 0.4539, 0.4578, 0.4627], ["O", 0.1107, 0.2764, 0.808], ["O", 0.4927, 0.7907, 0.5438], ["O", 0.6173, 0.5666, 0.4283], ["O", 0.9241, 0.5655, 0.8271], ["Al", 0.5052, 0.7741, 0.2889], ["O", 0.6718, 0.8986, 0.7359], ["O", 0.0261, 0.2177, 0.6043], ["Al", 0.2876, 0.888, 0.6791], ["O", 0.7474, 0.4963, 0.5305], ["O", 0.633, 0.4098, 0.7998], ["O", 0.6065, 0.06, 0.4033], ["O", 0.9892, 0.0397, 0.8904], ["O", 0.8342, 0.874, 0.5525], ["O", 0.0899, 0.7962, 0.3909], ["O", 0.6696, 0.1214, 0.7841], ["Al", 0.7038, 0.4714, 0.4605], ["O", 0.2419, 0.5722, 0.5854], ["O", 0.5911, 0.7309, 0.2436], ["O", 0.0598, 0.8157, 0.5175], ["Al", 0.2282, 0.2285, 0.3732], ["O", 0.2312, 0.8174, 0.6146], ["Al", 0.5445, 0.3424, 0.3269], ["Al", 0.2146, 0.2602, 0.7523], ["O", 0.3581, 0.8272, 0.3993], ["O", 0.5945, 0.9666, 0.2997], ["O", 0.0016, 0.2552, 0.4496], ["O", 0.2122, 0.678, 0.6921], ["Ta", 0.2632, 0.6478, 0.4255], ["Ta", 0.5456, 0.1649, 0.4416], ["O", 0.5909, 0.5144, 0.3196], ["O", 0.1342, 0.6176, 0.8986], ["Al", 0.3435, 0.1114, 0.2774], ["O", 0.8739, 0.4915, 0.7234], ["Al", 0.9623, 0.1855, 0.3844], ["O", 0.0483, 0.0896, 0.5156], ["Al", 0.0444, 0.2639, 0.6732], ["Al", 0.5093, 0.2581, 0.7645], ["Al", 0.7852, 0.8366, 0.755], ["O", 0.8217, 0.4901, 0.2195], ["O", 0.3329, 0.7288, 0.2842], ["O", 0.4916, 0.5237, 0.5311], ["Al", 0.08, 0.7998, 0.585], ["O", 0.5274, 0.3308, 0.472], ["Al", 0.9568, 0.5361, 0.2624], ["O", 0.1302, 0.6501, 0.468], ["Al", 0.9197, 0.9163, 0.3916], ["Ta", 0.5301, 0.2028, 0.6387], ["Al", 0.6535, 0.6499, 0.363], ["Al", 0.9679, 0.9065, 0.5085], ["O", 0.1041, 0.1437, 0.6971], ["O", 0.9509, 0.3872, 0.5396], ["O", 0.8783, 0.2156, 0.7053], ["Al", 0.5417, 0.5102, 0.7918], ["Al", 0.2165, 0.9709, 0.7829], ["O", 0.7273, 0.6574, 0.7709], ["Al", 0.6438, 0.9521, 0.3644], ["Al", 0.3975, 0.6718, 0.8125], ["O", 0.1602, 0.8281, 0.8201], ["O", 0.0753, 0.0776, 0.3963], ["O", 0.6367, 0.3232, 0.3812], ["Al", 0.0962, 0.3924, 0.5759], ["Al", 0.2323, 0.562, 0.7323], ["O", 0.5955, 0.2671, 0.7058], ["O", 0.0323, 0.4272, 0.6446], ["Ta", 0.6056, 0.9809, 0.5554], ["Al", 0.9722, 0.7109, 0.336], ["O", 0.9051, 0.3051, 0.3618], ["Al", 0.6058, 0.4912, 0.5685], ["O", 0.0678, 0.7261, 0.2758], ["O", 0.8222, 0.0071, 0.3803], ["O", 0.4433, 0.9132, 0.7133], ["O", 0.4042, 0.0806, 0.7836], ["O", 0.4037, 0.3447, 0.7589], ["Al", 0.0707, 0.4063, 0.3244], ["O", 0.7571, 0.9911, 0.6081], ["Al", 0.011, 0.7189, 0.4536], ["O", 0.1734, 0.5353, 0.3707], ["Al", 0.9108, 0.0714, 0.5641], ["Ta", 0.7619, 0.8115, 0.6262], ["O", 0.3847, 0.9846, 0.2365], ["Al", 0.1452, 0.2516, 0.4813], ["O", 0.357, 0.2367, 0.3334], ["Al", 0.272, 0.9222, 0.3844], ["O", 0.8813, 0.0062, 0.7871], ["O", 0.5446, 0.0706, 0.506], ["Al", 0.372, 0.5922, 0.537], ["O", 0.8684, 0.5589, 0.429], ["O", 0.5789, 0.7533, 0.6486], ["Al", 0.26, 0.8307, 0.2717], ["Al", 0.4977, 0.9844, 0.7821], ["O", 0.2688, 0.9585, 0.3197], ["O", 0.7115, 0.1731, 0.219], ["Al", 0.8026, 0.5333, 0.7745], ["O", 0.8465, 0.7672, 0.3493], ["Al", 0.8266, 0.4048, 0.3838], ["O", 0.2881, 0.3181, 0.4354], ["O", 0.0484, 0.4486, 0.2636], ["O", 0.9083, 0.8256, 0.4491], ["O", 0.5498, 0.0488, 0.6108], ["O", 0.3747, 0.5911, 0.464], ["Al", 0.8568, 0.4595, 0.5721], ["Al", 0.0296, 0.096, 0.8284], ["Al", 0.1485, 0.6248, 0.6285], ["O", 0.5355, 0.2161, 0.2819], ["O", 0.1141, 0.2771, 0.3415], ["O", 0.796, 0.1011, 0.5206], ["Al", 0.1194, 0.6627, 0.8358], ["O", 0.5068, 0.331, 0.5998], ["O", 0.8704, 0.8614, 0.693], ["O", 0.4514, 0.8438, 0.8223], ["O", 0.0247, 0.9054, 0.6166], ["Al", 0.0632, 0.9708, 0.6807], ["Al", 0.7829, 0.082, 0.7538], ["O", 0.7569, 0.3381, 0.6223], ["O", 0.2343, 0.1313, 0.2345], ["O", 0.4183, 0.6482, 0.7413], ["O", 0.9924, 0.6165, 0.5983], ["Al", 0.8608, 0.3664, 0.6802], ["O", 0.1663, 0.0965, 0.7922], ["O", 0.5778, 0.7639, 0.3556], ["O", 0.7134, 0.6297, 0.6106], ["O", 0.2082, 0.3855, 0.5272], ["Al", 0.5656, 0.0811, 0.2574], ["O", 0.7642, 0.3101, 0.4551], ["H", 0.2036, 0.1965, 0.2429], ["H", 0.7677, 0.3893, 0.2152], ["H", 0.7838, 0.1489, 0.217], ["H", 0.5968, 0.647, 0.2477], ["H", 0.8827, 0.5336, 0.8612], ["H", 0.1888, 0.6904, 0.9232], ["H", 0.0547, 0.077, 0.9187], ["H", 0.1095, 0.3615, 0.8163]]}, "structure_after_r2scan": {"lattice_angstrom": [[11.0, 0.0, 0.0], [-5.5, 9.526, 0.0], [0.0, 0.0, 25.593]], "sites_fractional": [["Mo", 0.1319, 0.6534, 0.0594], ["S", 0.7995, 0.3205, 0.9982], ["S", 0.7986, 0.322, 0.1194], ["Mo", 0.2994, 0.988, 0.0602], ["S", 0.9659, 0.6545, 0.998], ["S", 0.9656, 0.6542, 0.1201], ["Mo", 0.1322, 0.1541, 0.0605], ["S", 0.7985, 0.8209, 0.9986], ["S", 0.7991, 0.8201, 0.1208], ["Mo", 0.299, 0.4872, 0.06], ["S", 0.9657, 0.1545, 0.9995], ["S", 0.9649, 0.1539, 0.1215], ["Mo", 0.4656, 0.8198, 0.0597], ["S", 0.132, 0.4855, 0.9993], ["S", 0.1322, 0.4878, 0.1212], ["Mo", 0.4658, 0.3208, 0.0598], ["S", 0.1333, 0.9886, 0.9993], ["S", 0.1316, 0.9861, 0.1211], ["Mo", 0.632, 0.6541, 0.0596], ["S", 0.2983, 0.3202, 0.9991], ["S", 0.2997, 0.3211, 0.1213], ["Mo", 0.7988, 0.987, 0.0599], ["S", 0.4649, 0.6533, 0.9985], ["S", 0.4657, 0.6537, 0.1209], ["Mo", 0.6322, 0.1538, 0.0594], ["S", 0.2998, 0.8219, 0.9993], ["S", 0.2981, 0.8194, 0.1208], ["Mo", 0.7991, 0.4881, 0.059], ["S", 0.4654, 0.1541, 0.9988], ["S", 0.4668, 0.1548, 0.1211], ["Mo", 0.9656, 0.8207, 0.0593], ["S", 0.6314, 0.4874, 0.9984], ["S", 0.6331, 0.4879, 0.1206], ["Mo", 0.9657, 0.3208, 0.0601], ["S", 0.6325, 0.9867, 0.9986], ["S", 0.6312, 0.9863, 0.1205], ["O", 0.207, 0.5842, 0.798], ["O", 0.896, 0.5281, 0.3304], ["Al", 0.8797, 0.2676, 0.4888], ["Al", 0.5221, 0.8032, 0.7042], ["O", 0.3578, 0.0744, 0.6562], ["O", 0.1935, 0.3927, 0.7151], ["O", 0.3602, 0.0685, 0.4249], ["O", 0.166, 0.9108, 0.7167], ["O", 0.4743, 0.5779, 0.8355], ["Al", 0.4603, 0.4573, 0.4631], ["O", 0.1176, 0.2777, 0.8092], ["O", 0.5014, 0.7918, 0.5452], ["O", 0.6232, 0.5657, 0.4288], ["O", 0.9293, 0.563, 0.8298], ["Al", 0.5093, 0.7723, 0.29], ["O", 0.6794, 0.9029, 0.7381], ["O", 0.0338, 0.2213, 0.6049], ["Al", 0.2963, 0.8908, 0.6785], ["O", 0.7531, 0.4962, 0.5314], ["O", 0.638, 0.4122, 0.8015], ["O", 0.6121, 0.0603, 0.4036], ["O", 0.0001, 0.0285, 0.8897], ["O", 0.8391, 0.8755, 0.5525], ["O", 0.0948, 0.7957, 0.3912], ["O", 0.6776, 0.1266, 0.7843], ["Al", 0.7093, 0.4687, 0.4611], ["O", 0.2489, 0.5752, 0.585], ["O", 0.595, 0.7288, 0.2452], ["O", 0.0624, 0.8168, 0.5178], ["Al", 0.2338, 0.2288, 0.3731], ["O", 0.2366, 0.8214, 0.6141], ["Al", 0.5495, 0.3406, 0.3272], ["Al", 0.2207, 0.2635, 0.7528], ["O", 0.3637, 0.8277, 0.3999], ["O", 0.5983, 0.9645, 0.3003], ["O", 0.0066, 0.2555, 0.4504], ["O", 0.2227, 0.683, 0.6912], ["Ta", 0.2675, 0.649, 0.4265], ["Ta", 0.5509, 0.1636, 0.4423], ["O", 0.5942, 0.5122, 0.3208], ["O", 0.1736, 0.6333, 0.8949], ["Al", 0.3494, 0.1089, 0.2772], ["O", 0.879, 0.4942, 0.7252], ["Al", 0.9687, 0.1867, 0.3849], ["O", 0.0543, 0.0909, 0.5161], ["Al", 0.0523, 0.2674, 0.6737], ["Al", 0.5141, 0.2613, 0.766], ["Al", 0.7925, 0.8404, 0.7573], ["O", 0.8214, 0.4881, 0.2213], ["O", 0.3364, 0.7262, 0.2866], ["O", 0.4975, 0.5245, 0.5314], ["Al", 0.0842, 0.8026, 0.5852], ["O", 0.5323, 0.3298, 0.4731], ["Al", 0.9599, 0.5349, 0.2622], ["O", 0.1359, 0.6527, 0.4692], ["Al", 0.9244, 0.9168, 0.3911], ["Ta", 0.5383, 0.2071, 0.6396], ["Al", 0.6588, 0.6491, 0.3633], ["Al", 0.9711, 0.9079, 0.5077], ["O", 0.1105, 0.1463, 0.6972], ["O", 0.9569, 0.3891, 0.5403], ["O", 0.8867, 0.2204, 0.7063], ["Al", 0.5473, 0.5132, 0.7937], ["Al", 0.2231, 0.9727, 0.7827], ["O", 0.7334, 0.6604, 0.7731], ["Al", 0.6494, 0.9522, 0.3645], ["Al", 0.3992, 0.6737, 0.8144], ["O", 0.1541, 0.8263, 0.8185], ["O", 0.0805, 0.0781, 0.3965], ["O", 0.6421, 0.323, 0.3821], ["Al", 0.1033, 0.3952, 0.5761], ["Al", 0.2406, 0.5656, 0.7317], ["O", 0.5984, 0.2707, 0.707], ["O", 0.0406, 0.4317, 0.6452], ["Ta", 0.6141, 0.9825, 0.5565], ["Al", 0.9784, 0.7122, 0.3355], ["O", 0.9104, 0.3057, 0.3628], ["Al", 0.6121, 0.4932, 0.5688], ["O", 0.0727, 0.7258, 0.2756], ["O", 0.8279, 0.0086, 0.3809], ["O", 0.4528, 0.9185, 0.7128], ["O", 0.4104, 0.0827, 0.784], ["O", 0.4098, 0.3487, 0.7602], ["Al", 0.0759, 0.4077, 0.3249], ["O", 0.7674, 0.9933, 0.61], ["Al", 0.0153, 0.7189, 0.4539], ["O", 0.1748, 0.5353, 0.3723], ["Al", 0.9189, 0.0736, 0.5652], ["Ta", 0.7732, 0.8143, 0.6271], ["O", 0.3909, 0.982, 0.2373], ["Al", 0.1514, 0.2529, 0.4815], ["O", 0.3625, 0.2349, 0.334], ["Al", 0.2773, 0.9218, 0.3847], ["O", 0.8901, 0.0115, 0.7884], ["O", 0.5517, 0.0699, 0.5067], ["Al", 0.3795, 0.5948, 0.537], ["O", 0.8739, 0.5581, 0.4297], ["O", 0.5906, 0.7573, 0.6507], ["Al", 0.2651, 0.8286, 0.272], ["Al", 0.5065, 0.9892, 0.7818], ["O", 0.2738, 0.957, 0.3201], ["O", 0.721, 0.1747, 0.221], ["Al", 0.8085, 0.5356, 0.7771], ["O", 0.852, 0.7676, 0.349], ["Al", 0.832, 0.4057, 0.3837], ["O", 0.2941, 0.3191, 0.4357], ["O", 0.0524, 0.4488, 0.2642], ["O", 0.9118, 0.826, 0.4486], ["O", 0.5622, 0.0544, 0.6116], ["O", 0.3813, 0.594, 0.4646], ["Al", 0.8634, 0.4615, 0.5729], ["Al", 0.04, 0.0974, 0.8296], ["Al", 0.1565, 0.6292, 0.6279], ["O", 0.541, 0.2134, 0.2828], ["O", 0.1207, 0.2796, 0.3424], ["O", 0.8038, 0.104, 0.5223], ["Al", 0.1254, 0.6652, 0.8354], ["O", 0.5133, 0.3334, 0.6003], ["O", 0.8779, 0.8639, 0.6954], ["O", 0.4541, 0.847, 0.8211], ["O", 0.026, 0.9054, 0.6181], ["Al", 0.0687, 0.9728, 0.6821], ["Al", 0.7922, 0.087, 0.7553], ["O", 0.7657, 0.3423, 0.624], ["O", 0.2364, 0.1247, 0.2355], ["O", 0.4253, 0.6521, 0.7421], ["O", 0.9987, 0.6195, 0.5985], ["Al", 0.8705, 0.3716, 0.6816], ["O", 0.174, 0.0991, 0.791], ["O", 0.5834, 0.7637, 0.357], ["O", 0.7205, 0.6316, 0.6111], ["O", 0.2138, 0.3863, 0.5274], ["Al", 0.572, 0.0798, 0.2571], ["O", 0.768, 0.3109, 0.4569], ["H", 0.2132, 0.1975, 0.2385], ["H", 0.7727, 0.3886, 0.2136], ["H", 0.7839, 0.1419, 0.2114], ["H", 0.5984, 0.6433, 0.2463], ["H", 0.8872, 0.5267, 0.8635], ["H", 0.2007, 0.6994, 0.9231], ["H", 0.0622, 0.0311, 0.9165], ["H", 0.1192, 0.3629, 0.8196]]}, "definitions": "The barrier for holes is the channel's valence edge less the insulator's, and that for electrons is the insulator's conduction edge less the channel's. By our own rule, the glass's valence edge passes over one filled level for every 20 anions, which in oxides usually puts it 0.2 to 0.7 eV under the highest, and with nitrogen can put it further. Its conduction edge passes over up to as many empty levels that are spread over fewer than ten atoms.", "run_times": ["r²SCAN and HSE06 on the channel in our DFT code, 2 runs (3 to 12 atoms): 8 to 30 s each on 16 vCPUs (AMD EPYC, Intel Xeon).", "melt, quench and vibrations of the glass with PET-MAD, 6 runs (120 atoms): 1,662 to 2,682 s each on 4 vCPUs (AMD EPYC).", "r²SCAN relaxation of the glass in our DFT code, 6 runs (120 atoms): 97 to 299 s each on 16 vCPUs (AMD EPYC, Intel Xeon).", "levels of the glass in our DFT code, once with HSE06 and twice with dielectric-dependent PBE0, 6 runs (120 atoms): 149 to 371 s each on 16 vCPUs (AMD EPYC, Intel Xeon).", "melt and quench of the film with PET-MAD, 16 runs (142 atoms): 1,902 to 4,614 s each on 4 vCPUs (AMD EPYC).", "relaxation of the sheet on the film with PET-MAD and D3, 16 runs (178 atoms): 431 to 839 s each on 4 vCPUs (AMD EPYC).", "r²SCAN+rVV10 relaxation of the stack in our DFT code, 16 runs (178 atoms): 46 to 203 s each on 16 vCPUs (AMD EPYC, Intel Xeon)."]}